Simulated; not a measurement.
{"formula": "C15H11Br2MnN3", "space_group": "C2/c", "property": "magnetic ordering temperature, exchange couplings and magnons", "method": {"name": "r²SCAN+rVV10 fit to collinear orders' energies, with a classical Monte Carlo", "program": "The DFT code and UppASD 6.0.2", "known_error": "On insulators in our tests, it came within a quarter of the measured ordering temperature for 8 of 17, and was mostly too high."}, "notes": ["These values belong to the calculated collinear order, which may well not be the real one, and another order would have others.", "The couplings are from the energies of collinear orders, with the relaxed crystal held. 11 runs were made, in cells of up to 128 atoms. The k-meshes have 8 to 16 points.", "The Curie–Weiss temperature is much rougher than an ordering temperature, and can have the wrong sign where couplings compete.", "With the same couplings, quantum spins S would have mean-field and Curie–Weiss temperatures (S + 1)/S times as large as these classical ones.", "For Cr, Mn, Fe and Ni, r²SCAN's couplings are about 1.2 to 2.2 times too strong (judging by Alaei et al., arXiv:2504.15764). Classical spins order too low, which partly hides that in the temperature.", "The remaining notes are on the crystal's structure and ground state.", "Without a U, the gap in r²SCAN+rVV10 of a compound with moments on an open d shell can be several times too narrow.", "r²SCAN+rVV10 can choose the wrong magnetic order, or give one to a crystal that really has none."], "caution": "Some of these results are doubtful; see the notes after them.", "structure": {"cell": {"a": 16.834, "b": 9.374, "c": 11.434, "beta": 127.38}, "sites": [["Mn", "4e", 0, 0.2458, 0.25], ["C", "4e", 0, 0.72, 0.25], ["C", "8f", 0.0496, 0.0574, 0.7105], ["C", "8f", 0.0499, 0.206, 0.707], ["C", "8f", 0.1019, 0.0348, 0.1724], ["C", "8f", 0.1362, 0.2672, 0.149], ["C", "8f", 0.1575, 0.0181, 0.6289], ["C", "8f", 0.1938, 0.2226, 0.1062], ["C", "8f", 0.2048, 0.0775, 0.0966], ["N", "4e", 0, 0.0131, 0.25], ["N", "8f", 0.0919, 0.176, 0.1819], ["H", "4e", 0, 0.6045, 0.25], ["H", "8f", 0.087, 0.2633, 0.6703], ["H", "8f", 0.124, 0.3798, 0.1551], ["H", "8f", 0.1633, 0.1317, 0.6182], ["H", "8f", 0.2275, 0.3019, 0.08], ["H", "8f", 0.2493, 0.0369, 0.0642], ["Br", "8f", 0.1251, 0.3901, 0.4733]], "relaxed_in": "r²SCAN+rVV10", "starting_structure": "a measured one from the Crystallography Open Database"}, "values": {"neel_temperature_K": null}, "ground_state": {"method": "r²SCAN+rVV10", "program": "dft", "energy_above_hull_meV_per_atom": 187, "magnetic_order": "antiferromagnetic", "kind_of_order_is_decided_in_this_method": false}, "notes_on_the_results": {"notes": ["The fit is too poor for any of the figures below to be given as a value. Such a misfit comes from couplings of more than two spins, from orbitals that are filled differently in different orders, or from longer couplings than could be fitted.", "They are fitted to E = −Σ J e·e over pairs of unit vectors, so a positive J favours parallel spins. There are 4 couplings, out to 9.4 Å, which take in those of longer bonds. The fit misses the energies by 0.02 meV per spin, where those energies span 0.17 meV per spin. The spins are Mn 5.0 μB, by the orders' net moments.", "The chief couplings in meV, each with the first atom's number of such neighbours and how their spins lie: Mn–Mn +0.01 (2 at 6.72 Å, opposed), −0.03 (2 at 7.34 Å, opposed), −0.04 (2 at 7.44 Å, opposed), −0.03 (2 at 9.37 Å, parallel).", "All of one atom's couplings add up to: Mn +0.06 meV. In such a sum each counts as positive where it favours this order. In the model, parallel spins lie 0.12 meV per spin above this order, with the structure held.", "Cooled in UppASD, the model ends in a spiral or canted state, 0.04 meV per spin below this order. That gain is 52.8% of the cooled state's energy. In that state the Mn–Mn pairs at 6.72 Å that are opposed in this order have a mean cosine of +0.98, and the Mn–Mn pairs at 9.37 Å that are parallel in this order have a mean cosine of −0.31.", "In a classical Monte Carlo (UppASD) the cooled state orders at 0.26 K, against 0.51 K in mean field. That state isn't the collinear order that was calculated. The Curie–Weiss temperature is −0.70 K for these classical spins.", "The remaining notes are on the crystal's structure and ground state.", "Its volume ends 5% smaller than in the measured structure from which it began. The calculation leaves out thermal and zero-point expansion.", "The magnetic order is undecided, since the lowest states are too close to rank with confidence.", "The gap depends on the order: in r²SCAN+rVV10 and on the same k-points, another state, with a net moment of 5.0 μB per formula unit, has a gap that is 0.09 eV narrower."]}, "run_times": {"this_property": ["r²SCAN+rVV10 single point, 11 runs (spin-polarised): from 16 s (64 atoms, 16 k-points) to 47 s (128 atoms, 12 k-points) on 16 vCPUs (Intel Xeon), summing to 5.8 min.", "UppASD, classical Heisenberg Monte Carlo temperature scan with the model's ground state (2 spins and 8 couplings per cell, supercells of some thousands of spins): 50 s on 16 vCPUs (AMD EPYC).", "Together these used 1.8 vCPU-hours."]}}